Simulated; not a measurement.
{"formula": "MgHgO2", "space_group": "R-3m", "property": "Raman spectrum", "method": {"name": "harmonic modes at Γ, from force constants, Born charges and Raman tensors by perturbation theory in r²SCAN, with Placzek's formula for a powder's areas at 532 nm and 300 K, off resonance", "program": "The DFT code, with our own scripts for the modes, their symmetries and their areas", "known_error": "In our tests on 40 insulators, half of 110 measured Raman lines were met within 1.4%, and nine in ten within 7%; the line of largest area was the one that is measured strongest in 8 of 10 crystals (whose spectra we took from memory), and no efficiency was set against a measured one."}, "notes": ["Strongest means of largest area. Widths aren't calculated, and a narrow line may stand taller.", "Only a few kinds of bond are examined in naming a mode's motion, so it may also stretch others.", "The values leave out spin–orbit coupling.", "The remaining notes are on the crystal's structure and ground state.", "The gap in r²SCAN is typically 20 to 30% too narrow, by our tests.", "With spin–orbit coupling a gap in r²SCAN is usually too narrow, so it needn't be nearer the real one than the gap without."], "caution": "Some of these results are doubtful; see the notes after them.", "structure": {"cell": {"a": 3.199, "c": 18.042}, "sites": [["Mg", "3a", 0, 0, 0], ["Hg", "3b", 0, 0, 0.5], ["O", "6c", 0, 0, 0.3905]], "relaxed_in": "r²SCAN", "starting_structure": "a calculated one, made by putting other elements into a structure from the Materials Project or the Crystallography Open Database and relaxing it with the learned potential PET-OMat"}, "values": {"lines_allowed_by_symmetry": 2, "strongest_line_cm-1": 682, "strongest_line_percent_of_area": 95, "strongest_line_efficiency_1e-9_per_cm_per_sr": 2800, "total_efficiency_1e-9_per_cm_per_sr": 3000, "lines": [{"frequency_cm-1": 265, "symmetry": "Eg", "area_percent_of_strongest": 6, "kinetic_energy_and_motion": "O 100%"}, {"frequency_cm-1": 682, "symmetry": "A1g", "area_percent_of_strongest": 100, "kinetic_energy_and_motion": "O 100%; stretches Hg–O"}], "optical_modes_by_where_symmetry_allows_them": {"Raman": "A1g + Eg", "infrared": "2A2u + 2Eu"}, "mean_electronic_permittivity": 4.84}, "ground_state": {"method": "r²SCAN", "program": "dft", "energy_above_hull_meV_per_atom": 0, "magnetic_order": "none"}, "notes_on_the_results": {"notes": ["In the vibration at 682 cm⁻¹, with the largest move of an atom taken as 0.1 Å, the first-order changes of length include +0.10 Å for Hg–O (1.98 Å long) and −0.05 Å for Mg–O (2.12 Å long).", "With a least direct gap of only 2.86 eV in r²SCAN, the Raman strengths are rough, and in our test a gap of 1.2 eV gave ZnO the wrong strongest line. They grow fast as a gap narrows, so any error in the gap shows in them, and a laser of 2.33 eV that is near the real gap, or above it, gives other strengths, by resonance.", "In its harmonic spectrum, by frozen waves, a mode at Γ or on the zone's boundary is too soft, beside the calculation's noise, to be sure of its frequency or that it's real."]}, "run_times": {"this_property": ["r²SCAN DFPT Γ-point phonons, permittivity and Born charges with their ground state (4 atoms, 338 k-points, further k-points of its own for the field's response): 25 s on 4 vCPUs (Intel Xeon 6975P-C).", "r²SCAN DFPT Raman tensors and χ⁽²⁾ with their ground state (4 atoms, 7×7×7 k-mesh, 10×10×10 k-mesh for the density and further k-points of its own for the field's response): 17 s on 16 vCPUs (AMD EPYC).", "Together these used 6.2 vCPU-minutes."]}}